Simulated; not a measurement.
{"formula": "Cu2ZnSiTeSe3", "space_group": "Cm", "property": "infrared spectrum", "method": {"name": "r²SCAN, from the harmonic vibrations at Γ and the Born charges", "program": "dft", "known_error": "In our tests of r²SCAN on 200 measured infrared and Raman lines of 41 crystals, half of the frequencies were within 1.6% and nine in ten within 7%, soft ones worst, but no intensity was compared with a measurement."}, "notes": ["By symmetry, the optical modes are 12A′ + 9A″, seen in both Raman and infrared spectra.", "Only a few kinds of bond are examined in naming a mode's motion, so it may also stretch others.", "The lines are at their harmonic, transverse frequencies. Stability away from Γ wasn't calculated. Intensities are areas, averaged over directions and for a mole of the formula as it's written. A relative one has the largest as 100. Brackets give the direction of the field that is absorbed. Only the main shares of the kinetic energy are given.", "The values leave out spin–orbit coupling.", "The remaining notes are on the crystal's structure and ground state.", "r²SCAN puts Cu's and Ag's filled d levels too high, so such a compound's gap is typically 0.6 to 1.1 eV too narrow, and can close."], "caution": "Some of these results are doubtful; see the notes after them.", "values": {"infrared_active_lines": 21, "strongest_line_cm-1": 357, "its_intensity_km_per_mol": 341, "total_intensity_km_per_mol": 1421, "highest_polar_longitudinal_frequency_cm-1": 401, "lines": [{"frequency_cm-1": 62, "symmetry": "A″ (∥ b)", "relative_intensity": 0, "raman_active": true, "kinetic_energy": "Se 33%, Zn 31%, Cu 25%"}, {"frequency_cm-1": 62, "symmetry": "A′ (⊥ b)", "relative_intensity": 0, "raman_active": true, "kinetic_energy": "Cu 32%, Se 25%, Zn 22%"}, {"frequency_cm-1": 73, "symmetry": "A″ (∥ b)", "relative_intensity": 0, "raman_active": true, "kinetic_energy": "Cu 69%, Se 19%"}, {"frequency_cm-1": 94, "symmetry": "A′ (⊥ b)", "relative_intensity": 0, "raman_active": true, "kinetic_energy": "Cu 37%, Te 34%"}, {"frequency_cm-1": 98, "symmetry": "A′ (⊥ b)", "relative_intensity": 0, "raman_active": true, "kinetic_energy": "Zn 39%, Se 32%"}, {"frequency_cm-1": 100, "symmetry": "A″ (∥ b)", "relative_intensity": 1, "raman_active": true, "kinetic_energy": "Cu 55%, Se 37%"}, {"frequency_cm-1": 152, "symmetry": "A′ (⊥ b)", "relative_intensity": 8, "raman_active": true, "kinetic_energy": "Cu 74%"}, {"frequency_cm-1": 156, "symmetry": "A″ (∥ b)", "relative_intensity": 34, "raman_active": true, "kinetic_energy": "Zn 38%, Cu 34%, Se 25%"}, {"frequency_cm-1": 162, "symmetry": "A′ (⊥ b)", "relative_intensity": 18, "raman_active": true, "kinetic_energy": "Cu 49%, Se 23%, Zn 22%", "motion": "stretches Cu–Se"}, {"frequency_cm-1": 168, "symmetry": "A″ (∥ b)", "relative_intensity": 0, "raman_active": true, "kinetic_energy": "Se 58%, Te 34%"}, {"frequency_cm-1": 169, "symmetry": "A′ (⊥ b)", "relative_intensity": 3, "raman_active": true, "kinetic_energy": "Se 48%, Te 37%"}, {"frequency_cm-1": 183, "symmetry": "A″ (∥ b)", "relative_intensity": 1, "raman_active": true, "kinetic_energy": "Se 42%, Cu 40%, Te 17%", "motion": "stretches Cu–Se"}, {"frequency_cm-1": 188, "symmetry": "A″ (∥ b)", "relative_intensity": 25, "raman_active": true, "kinetic_energy": "Se 64%, Cu 19%, Zn 16%", "motion": "stretches Cu–Se"}, {"frequency_cm-1": 190, "symmetry": "A′ (⊥ b)", "relative_intensity": 31, "raman_active": true, "kinetic_energy": "Se 53%, Zn 23%"}, {"frequency_cm-1": 191, "symmetry": "A′ (⊥ b)", "relative_intensity": 1, "raman_active": true, "kinetic_energy": "Se 57%, Cu 21%", "motion": "stretches Cu–Se"}, {"frequency_cm-1": 197, "symmetry": "A′ (⊥ b)", "relative_intensity": 3, "raman_active": true, "kinetic_energy": "Se 80%", "motion": "stretches Cu–Se"}, {"frequency_cm-1": 208, "symmetry": "A′ (⊥ b)", "relative_intensity": 13, "raman_active": true, "kinetic_energy": "Se 62%, Zn 34%"}, {"frequency_cm-1": 210, "symmetry": "A″ (∥ b)", "relative_intensity": 1, "raman_active": true, "kinetic_energy": "Se 67%, Cu 28%", "motion": "stretches Cu–Se"}, {"frequency_cm-1": 357, "symmetry": "A″ (∥ b)", "relative_intensity": 100, "raman_active": true, "kinetic_energy": "Si 83%, Se 16%", "motion": "stretches Si–Se"}, {"frequency_cm-1": 360, "symmetry": "A′ (⊥ b)", "relative_intensity": 85, "raman_active": true, "kinetic_energy": "Si 87%"}, {"frequency_cm-1": 390, "symmetry": "A′ (⊥ b)", "relative_intensity": 90, "raman_active": true, "kinetic_energy": "Si 84%", "motion": "stretches Si–Se"}]}, "structure": {"cell": {"a": 8.013, "b": 7.932, "c": 6.888, "beta": 124.97}, "sites": [["Cu", "4b", 0, 0.2351, 0], ["Zn", "2a", 0.4957, 0, 0.4789], ["Si", "2a", 0.9779, 0, 0.4797], ["Te", "2a", 0.3614, 0, 0.7488], ["Se", "2a", 0.873, 0, 0.7303], ["Se", "4b", 0.3649, 0.264, 0.2343]], "relaxed_in": "r²SCAN", "starting_structure": "a calculated one from the Open Quantum Materials Database"}, "ground_state": {"method": "r²SCAN", "program": "dft", "energy_above_hull_meV_per_atom": 30, "magnetic_order": "none"}, "notes_on_the_results": {"notes": ["The second strongest line, at 390 cm⁻¹, is 90% as strong as the strongest, so a small error could make them change places.", "The Born charges, as means over directions and each element's atoms, are 0.84 for Cu, 2.22 for Zn, 2.58 for Si, −1.18 for Te and −1.76 for Se. A line's dipole needn't follow from the mean Born charges, since their principal values run from 1.61 to 2.57 for Zn, from −1.94 to −0.55 for Te and from −2.68 to −1.07 for Se."]}, "run_times": {"this_property": ["r²SCAN DFPT Γ-point phonons, permittivity and Born charges with their ground state (8 atoms, 245 k-points, further k-points of its own for the field's response): 2.4 min on 16 vCPUs (AMD EPYC)."]}}